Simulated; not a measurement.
{"formula": "ScAg2In", "space_group": "P6_3/mmc", "property": "Bader charges", "method": {"name": "r²SCAN, with Bader's analysis of the density", "program": "our DFT code", "known_error": "In our tests on over 100 crystals, our DFT code's and VASP's mean charges of an element differed by 0.01 e in the median, and by about 0.3 e at most, in perchlorates, where our DFT code's match a calculation with all the electrons."}, "notes": ["A Bader charge is not an oxidation state: in a salt it's usually smaller, and in an alloy it also counts how the atoms share the space.", "Our own script averages the atoms' charges, and gives any maximum of the density on a bond between two like atoms of a non-metal or metalloid to those atoms.", "Electrons between the atoms, as in an electride, count as an atom's unless the density has a maximum there."], "structure": {"cell": {"a": 4.655, "c": 8.619}, "sites": [["Sc", "2c", "1/3", "2/3", 0.25], ["Ag", "4f", "1/3", "2/3", 0.5905], ["In", "2a", 0, 0, 0]], "relaxed_in": "r²SCAN", "starting_structure": "a calculated one from the Open Quantum Materials Database"}, "values": {"mean_charges_e": {"Sc": 1.59, "Ag": -0.83, "In": 0.08}, "mean_basin_volumes_Å3": {"Sc": 12.7, "Ag": 22.7, "In": 22.8}}, "ground_state": {"method": "r²SCAN", "program": "our DFT code", "energy_above_hull_meV_per_atom": 77, "magnetic_order": "none"}, "notes_on_the_results": {"notes": ["The remaining notes are on the crystal's structure and ground state.", "The crystal lies 77 meV per atom above another structure of this formula, a measured one (COD 1509650) in space group Fm-3m."]}, "run_times": {"this_property": ["Our DFT code, r²SCAN single point with Bader charges (8 atoms, 726 k-points): 25 s on 4 vCPUs (Intel Xeon)."]}}